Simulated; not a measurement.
{"film": "amorphous In–Mg oxide (In:Mg = 5:1)", "atoms_in_a_cell": {"In": 50, "Mg": 10, "O": 85}, "method": "Plane-wave PAW calculations in our DFT code, on periodic amorphous cells of 52 to 72 metal atoms, which a learned potential quenched and r²SCAN relaxed. The other methods are single points there, and the nuclei are at rest. DD-PBE0 has 1/ε∞ of exact exchange, and HISS is a double range-separated hybrid. DD-RSH-CAM has Thomas and Fermi's range here, counting any filled outer d shells, which isn't fitted to ε(q) as the published method's is. In the gaps that share is 0.254 and that range 1.26 Å⁻¹, while for ε∞ DD-PBE0's share is 1.11 over r²SCAN's ε∞ of the cell. The structures are from the one k-point (¼, ¼, ¼), and the levels and masses from a 2×2×2 mesh that includes Γ. Permittivities are by perturbation theory, with the field on a shifted 2×2×2 mesh in r²SCAN, and at that one k-point in DD-PBE0, which lowered a hybrid's ε∞ by 1% in a cell of InGaZnO₄. The middle of the smooth cutoff is at 540 eV, or 510 in the hybrids and 570 in TASK, and the ageing's trials were at 330.", "film's_making": "The film is modelled by 6 cubic and periodic cells of 145 atoms, with no surface and no hydrogen of their own. They're fully oxidised (In at +3, Mg at +2), so no cation dopes them, and they have no carriers. A learned potential cooled each from a melt, at 30 K/ps from 1,900 to 700 K, at no pressure. Its cations began mixed at random, and cells so small can't show whether they would separate. 2 more of this film's cells were dropped for beginning to crystallise. r²SCAN relaxed the cells to zero pressure, though a cube keeps a shear stress, mostly of 1 to 2 GPa, and aged them: it put a vacancy (neutral, and +2) or a proton at each O, or a hydride beside each metal atom, relaxed, undid that and relaxed again, and kept forms that were over 0.04 eV lower with no O–O or metal–metal bond. A wider search can still find lower ones. A sputtered or ALD film isn't made so, and its structure may differ.", "definitions": "The gap is from the highest filled level to the lowest empty one. The former is a localised tail state, so it isn't a Tauc gap. An edge's zero is the electrostatic potential within 0.5 Å of the O nuclei, less the free atom's, as a mean. It depends on the PAW datasets, so only changes between films in one method mean anything. Those aren't band offsets, since the zero moves with O's neighbours, as a core level does. The mass is the mean of three at the conduction band's minimum, with no carriers. The ions' part is harmonic and at fixed strain, and one soft mode can raise it greatly, so a film's is its cells' median. A metal atom is bonded to each O within 2.65 Å for In and 2.65 Å for Mg. The number of atoms that a state is spread over is the inverse of the sum of their shares' squares. Bragg strength is the mean of the three largest |⟨exp(ik·r)⟩|², and crystal-like atoms are counted by Steinhardt's q₆, each for the more ordered of the cations and the anions. A cell that passed 0.35 or 25% was dropped.", "known_errors": "The following tests are of the same methods in amorphous In–Ga–Zn oxides, and not in this film. In one cell of InGaZnO₄, Γ alone gave gaps within 0.05 eV (1.1%) of this mesh's in r²SCAN, TASK, HSE06, PBE0, DD-RSH-CAM and G₀W₀, and finer meshes raised r²SCAN's ε∞ by 0.4%. G₀W₀'s gap there, at Γ, was 21% wider from HSE06 than from r²SCAN. Before any ageing, eight cells of InGaZnO₄ that were three times as large had mean gaps at Γ 11 ± 4% narrower in r²SCAN and 7 ± 2% in HSE06 than eight of 168 atoms (with standard errors). So the gap isn't converged in size, probably since a larger cell holds a deeper tail state. In r²SCAN those cells were 1.3 ± 0.8% denser, and their mean bonds 0.1 to 0.2% longer. For ten cells drawn at random across the films, r²SCAN in VASP (at 600 eV, with its own PAW datasets) gave gaps at Γ 1.2 to 2.7% narrower than our DFT code's, and pressures of 0.8 to 1.1 GPa, which our DFT code's stiffnesses turn into 0.8 to 1.2% more volume. With harder datasets, at 750 eV and Γ alone, one of them had −0.6 GPa.", "lab_check": "Measured amorphous oxides with Sn, Si or Mg were compared with the nearest of our films, or with a mean of two. Films with W, Al, Hf or any other added cation weren't checked, nor were any masses, edges or permittivities. Four densities, of In–Si and In–Sn oxides, were 7.2% off in r²SCAN (root mean square), and their changes by 60% of the measured ones, which misses our bars of 5 and 50%. In–Si's three were 5 to 9% too high and In–Sn's 4% too low, but they were measured in different ways. With no bar set, ours were 16 and 21% denser than an ALD Sn–Zn oxide and SnO₂ from solution. The peaks of nine In–O, Sn–O and Zn–O bond lengths were 0.8% off (root mean square), within our bar of 2%. Against six measured gaps of oxides with Sn or Mg, HSE06's were 17 to 45% too narrow (31% on average), which misses our bar of 15%, r²SCAN's 63% and TASK's 36%, while DD-RSH-CAM's were on average 18% too wide. HISS's and DD-PBE0's were 12 and 15% off, either way (root mean squares). No method gave the changes from film to film better than guessing none, though the papers' ways of reading a gap differ by about as much as their films do. A measured gap is an extrapolated onset, which leaves out the tail states that set these.", "cell": 1, "structure_in_r²SCAN": {"cube's_side_Å": 12.4123, "positions_Å": ["In 7.178 4.523 5.258", "In 5.752 3.635 2.429", "In 4.955 9.043 10.893", "In 4.291 12.127 3.955", "In 3.433 6.235 9.688", "In 9.049 9.341 3.412", "In 5.712 6.621 1.303", "In 12.380 6.861 4.643", "In 1.836 4.373 7.204", "In 3.341 12.027 10.154", "In 3.469 0.952 7.374", "In 3.670 3.194 4.969", "In 0.247 1.739 6.107", "In 10.704 9.084 10.484", "In 9.479 1.354 7.182", "In 6.610 1.455 5.730", "In 9.826 5.227 11.499", "In 11.264 2.962 8.926", "In 5.210 3.171 8.616", "In 10.127 4.057 5.196", "In 7.373 10.668 5.686", "In 6.073 4.281 11.535", "In 11.459 2.368 0.118", "In 5.546 1.151 11.648", "In 9.080 7.318 5.996", "In 3.007 5.654 3.017", "In 1.841 2.646 10.108", "In 5.808 6.535 7.454", "In 10.810 12.213 4.203", "In 1.346 10.711 5.799", "In 3.224 9.112 3.358", "In 4.248 9.610 7.441", "In 11.616 5.648 1.800", "In 7.324 11.090 11.403", "In 10.141 11.424 0.902", "In 6.333 9.536 2.085", "In 0.156 5.805 10.220", "In 7.469 7.257 10.602", "In 8.902 3.619 1.703", "In 0.231 11.928 8.572", "In 7.643 0.332 2.382", "In 0.265 8.169 7.499", "In 0.065 9.278 1.720", "In 0.944 0.069 2.550", "In 0.448 3.266 3.172", "In 8.530 4.829 8.472", "In 3.014 2.230 1.026", "In 1.310 8.845 10.998", "In 3.583 11.014 0.809", "In 2.978 7.035 6.013", "Mg 6.620 12.232 8.541", "Mg 5.939 7.513 4.442", "Mg 8.239 6.243 2.785", "Mg 7.830 9.294 8.427", "Mg 9.430 7.933 0.754", "Mg 9.895 11.850 10.028", "Mg 2.155 5.292 0.193", "Mg 10.273 10.305 6.820", "Mg 0.177 12.008 11.578", "Mg 8.401 2.019 10.540", "O 3.006 10.077 11.219", "O 3.573 0.416 12.176", "O 3.236 10.537 4.933", "O 1.448 0.181 6.841", "O 4.833 4.762 9.984", "O 11.892 5.435 12.123", "O 9.466 7.475 11.244", "O 10.824 0.469 11.812", "O 3.618 3.369 2.817", "O 0.251 10.977 3.947", "O 10.347 9.431 1.768", "O 0.864 1.893 1.395", "O 1.753 4.872 9.284", "O 3.774 5.933 7.642", "O 7.148 0.326 0.292", "O 1.003 6.242 6.539", "O 10.987 0.202 6.207", "O 9.410 10.505 11.598", "O 1.483 3.283 5.182", "O 6.483 12.326 4.256", "O 2.157 9.659 1.665", "O 7.049 6.538 5.722", "O 8.610 9.180 6.662", "O 2.159 8.882 6.861", "O 7.006 9.327 10.258", "O 2.110 7.459 4.085", "O 7.437 2.358 2.424", "O 3.969 1.113 5.344", "O 7.901 5.165 10.521", "O 3.664 5.332 4.917", "O 6.981 9.254 4.168", "O 8.371 2.672 5.790", "O 9.826 0.398 2.454", "O 3.563 3.155 7.129", "O 12.154 7.458 2.672", "O 2.064 6.826 11.183", "O 7.909 0.010 6.839", "O 9.389 5.380 6.642", "O 9.571 5.887 1.230", "O 1.255 4.921 2.048", "O 9.763 10.098 8.875", "O 7.565 7.828 1.553", "O 10.923 0.706 8.841", "O 12.247 10.290 7.236", "O 11.697 4.943 4.081", "O 4.279 8.203 9.133", "O 5.531 10.117 0.162", "O 6.232 10.414 7.526", "O 9.329 7.379 3.936", "O 12.400 11.359 1.045", "O 3.384 11.360 8.163", "O 8.048 10.739 1.988", "O 9.397 3.146 12.043", "O 11.046 3.472 1.879", "O 3.643 1.730 9.446", "O 0.829 2.667 8.075", "O 11.015 2.926 6.664", "O 9.505 10.747 4.850", "O 6.586 4.471 7.535", "O 6.944 4.788 0.914", "O 12.332 1.368 3.983", "O 2.986 0.348 2.377", "O 8.095 0.131 9.928", "O 5.659 1.327 7.609", "O 7.526 7.174 8.499", "O 5.484 11.881 10.278", "O 12.065 8.574 12.176", "O 4.657 10.669 2.584", "O 10.680 5.049 9.474", "O 4.841 8.061 6.093", "O 12.382 10.535 10.264", "O 4.870 7.973 2.796", "O 12.377 7.810 9.497", "O 11.234 7.962 6.019", "O 6.492 2.558 10.391", "O 9.115 2.790 8.831", "O 2.448 3.514 11.897", "O 12.261 2.974 10.736", "O 5.791 3.114 4.645", "O 5.640 7.109 11.623", "O 1.353 0.410 10.201", "O 3.804 5.807 1.149", "O 8.744 4.529 3.700", "O 6.265 5.679 3.261", "O 5.075 2.764 0.518"], "greatest_shear_stress_from_being_held_cubic_GPa": 1.5}, "network_in_r²SCAN": {"percent_of_atoms_by_their_number_of_bonds": {"In": {"5": 50, "6": 50}, "Mg": {"4": 40, "5": 60}, "O": {"3": 25, "4": 73, "5": 2}}, "bonds'_quartiles_Å": {"In–O": [2.11, 2.166, 2.234], "Mg–O": [2.0, 2.04, 2.118]}, "percent_of_linked_polyhedra_that_share": {"a corner": 72, "an edge": 27, "a face": 1}, "radius_of_a_cell's_widest_void_to_the_nuclei_Å": 2.5, "Bragg_strength": 0.28, "percent_of_crystal-like_atoms": 17, "mean_Bader_charges_e": {"In": 1.92, "Mg": 1.75, "O": -1.33}}, "edge_states_in_HSE06": {"highest_filled": {"atoms_that_it_is_spread_over": 3, "percent_on": {"In": 4, "Mg": 1, "O": 95}}, "lowest_empty": {"atoms_that_it_is_spread_over": 131, "percent_on": {"In": 43, "Mg": 4, "O": 53}}}, "warnings_on_these_values": ["permittivities: soft_polar_mode", "DD-PBE0's ε∞: coarse_field_mesh"], "values": {"gap, in eV": {"r²SCAN": 1.15, "TASK": 2.08, "HSE06": 2.13, "HISS": 3.06, "DD-PBE0": 2.86, "DD-RSH-CAM": 3.57}, "valence edge against a reference at the O atoms, in eV": {"r²SCAN": -10.5, "TASK": -11.07, "HSE06": -11.24, "HISS": -12.32, "DD-PBE0": -11.69, "DD-RSH-CAM": -12.44}, "conduction edge against a reference at the O atoms, in eV": {"r²SCAN": -9.35, "TASK": -8.99, "HSE06": -9.12, "HISS": -9.26, "DD-PBE0": -8.83, "DD-RSH-CAM": -8.87}, "electron's effective mass, in m₀": {"r²SCAN": 0.214, "TASK": 0.269, "HSE06": 0.235}, "optical permittivity ε∞": {"r²SCAN": 4.32, "DD-PBE0": 3.89}, "ions' part of the static permittivity": {"r²SCAN": 10.8}, "density, in g/cm³": {"r²SCAN": 6.38}, "mean In–O bond, in Å": {"r²SCAN": 2.178}, "mean Mg–O bond, in Å": {"r²SCAN": 2.063}, "mean number of bonds of In": {"r²SCAN": 5.5}, "mean number of bonds of Mg": {"r²SCAN": 4.6}, "mean number of bonds of O": {"r²SCAN": 3.78}}, "ageing_in_r²SCAN": {"trials": 454, "distinct_lower_forms_found,_summed_over_their_rounds": 2, "lower_forms_taken": 1, "each_cell's_fall_in_energy_eV": [0.06], "like_trials_afterwards_at_random_sites": 24, "falls_of_over_0.04_eV_in_those": []}, "note_on_the_runs": "A run of the ageing, or of its test, holds up to about 50 relaxations, of which only the longest gives the steps and atoms below. A figure in a warning there is one run's.", "run_times": ["anneals by molecular dynamics, and relaxations with a learned potential, and not DFT, 3 runs (145 atoms): 120 to 794 s each on one shared H100.", "r²SCAN relaxation of the atoms and the volume, in our DFT code, 2 runs (145 atoms): 48 to 66 s each on 16 vCPUs (AMD EPYC, Intel Xeon).", "rough r²SCAN relaxations that age the cell, in our DFT code, 152 runs (144 to 146 atoms): 158 to 1,703 s each on 8 vCPUs (AMD EPYC, Intel Xeon).", "r²SCAN relaxations of the ageing's lower forms, in our DFT code (145 atoms): 52 s on 16 vCPUs (AMD EPYC).", "permittivities by perturbation theory, in r²SCAN and then DD-PBE0, in our DFT code (145 atoms): 67 s on one H100.", "single points in r²SCAN, TASK, HSE06, HISS, DD-PBE0, DD-RSH-CAM, with the search for lower states, in our DFT code (145 atoms): 137 s on one H100.", "effective masses by perturbation theory, in r²SCAN, TASK and HSE06, in our DFT code (145 atoms): 20 s on one H100.", "r²SCAN relaxations that test the cell's ageing, in our DFT code (146 atoms): 2,836 s on 16 vCPUs (AMD EPYC)."]}